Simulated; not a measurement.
{"title": "Pt dissolved in Nb₄N₃", "series": ["Guests in Nb₄N₃, between the sites", "Guests in Nb₄N₃, on the N site", "Guests in Nb₄N₃, on the Nb site", "Pt in conducting nitrides, between the sites", "Pt in conducting nitrides, on a metal's site", "Pt in conducting nitrides, on a non-metal's site"], "method": "Plane-wave PAW DFT in our DFT code, in a neutral periodic cell of the ideal crystal, of fixed size, at 0 K, with no zero-point energy or spin–orbit coupling. The learned potentials PET-MAD-S 1.6 and PET-OMat-S 1.0 proposed starting structures, and give none of the values. r²SCAN relaxed them with quicker settings: a 2×2×2 k-mesh, a smearing of 0.2 eV, coarser grids, larger cores for a host's late metals, and plane waves that fade out around 390 eV. r²SCAN's energies are single points at those structures, on a 6×6×6 mesh (interpolated from a coarser one) with that cutoff at 570 eV and a search for lower electronic and magnetic states, and are extrapolated from a smearing of 0.1 eV to none. PBEsol, RPBE and optB86b-vdW gave single points on the coarse mesh, with spin only where r²SCAN has moments and with those structures stretched to each one's own lattice, and take r²SCAN's correction for the mesh.", "definitions": "A solution energy is that of putting one guest atom in the crystal, and is positive where that costs energy. The guest comes from face-centred cubic Pt. A removed host atom goes to a reservoir at either of two limits. Each is where the host meets that pure element (body-centred cubic Nb; N₂ gas) or, if that comes first, where the other element's vacancies cost nothing. Each method has its own limits, which are named as in r²SCAN. These are outer bounds, which ignore antisites, the host's other compounds and any that the guest would form. A relaxation volume is by how much the defect would swell the crystal at a fixed shape (which the bulk modulus also assumes), from the cell's pressure. The strain energy is roughly what that swelling would take off the solution energy, and hasn't been taken off. A route's highest saddle includes the making of any vacancy, and so is its activation energy in equilibrium, along its easiest direction. Routes and sites that aren't listed aren't compared, and may be lower.", "known_errors": "These solution energies haven't been checked against measurements. Interstitials' barriers in compounds haven't been checked against measurements. In compounds, activation energies were on average 51% off the measured ones, and 9 of 10 were too high. That misses our mark for the values. In tests, a final mesh 1.6 times as dense moved 9 solution energies by 0.03 eV on average (0.9% of their size, and 0.06 eV at most). Cells of twice the size moved 15 solution energies by 0.05 eV on average (1.4% of their size, and 0.19 eV at most). VASP in our DFT code's place moved 9 solution energies by 0.01 eV on average (0.3% of their size, and 0.03 eV at most).", "host": {"name": "Nb₄N₃", "structure": "Nb₄N₃ type, which is rock salt with ordered vacancies on a quarter of the nitrogen sites", "space_group": "I4/mmm (139)", "r²SCAN lattice constants, Å": [4.396, 4.396, 8.615], "r²SCAN bulk modulus, GPa": 299, "supercell": "112 sites, at least 12.31 Å from their images", "formation energy, eV per atom": {"r²SCAN": -1.13, "PBEsol": -1.17, "RPBE": -0.84, "optB86b-vdW": -1.16}, "r²SCAN mean Bader charges, e": {"Nb": 1.36, "N": -1.82}, "r²SCAN chemical potentials, in eV from the pure elements'": {"Nb-rich (where N vacancies cost nothing)": {"Nb": -0.1, "N": -2.51}, "N-rich (where Nb vacancies cost nothing)": {"Nb": -1.73, "N": -0.34}}}, "sites": {"on the Nb site": {"solution energy, eV": {"against pure Nb": {"r²SCAN": 2.83, "PBEsol": 3.3, "RPBE": 2.71, "optB86b-vdW": 3.03}, "Nb-rich (where N vacancies cost nothing)": {"r²SCAN": 2.73, "PBEsol": 3.28, "RPBE": 2.63, "optB86b-vdW": 3.01}, "N-rich (where Nb vacancies cost nothing)": {"r²SCAN": 1.1, "PBEsol": 1.24, "RPBE": 1.26, "optB86b-vdW": 1.0}}, "agreement": "r²SCAN, PBEsol, RPBE and optB86b-vdW put its value against pure Nb from 2.71 to 3.30 eV, a spread of 21% of r²SCAN's value.", "in r²SCAN": {"guest's nearest atoms' distances, Å": {"N": [2.53, 2.53, 2.53, 2.54, 3.29, 3.29, 3.29, 3.29], "Nb": [2.6, 2.6, 2.6, 2.6, 3.17, 3.28, 3.28, 3.29, 3.29]}, "guest's Bader charge, e": -0.74, "guest's Bader volume, Å³": 19.0, "guest's moment, μB": 0.0, "relaxation volume, Å³": 4.4, "those distances in the perfect crystal, Å": {"N": [2.2, 2.2, 2.2, 2.2, 2.23]}, "guest's distance from the site, Å": 1.05, "largest move of a host atom, Å": 0.2, "strain energy of the fixed cell, eV": 0.01, "atoms around the guest (x y z from it, Å)": "N 0.00 -2.25 1.16; N 2.25 0.00 1.16; N -2.25 0.00 1.16; N 0.00 2.26 1.16; Nb 0.00 -2.40 -1.01; Nb 2.40 0.00 -1.01; Nb -2.40 0.00 -1.01; Nb 0.00 2.40 -1.01; Nb 0.00 0.00 -3.17; Nb 2.16 -2.16 1.19; Nb -2.16 -2.16 1.19; N 2.20 -2.20 -1.04; Nb 2.16 2.17 1.19; N -2.20 -2.20 -1.04; Nb -2.17 2.17 1.19; N 2.20 2.20 -1.04; N -2.20 2.21 -1.04; N 0.00 0.00 3.34", "each Wyckoff site's energy over the lowest, with the quicker settings, eV": [["4c", 0.79], ["4e", 0.0]]}}, "on the N site": {"solution energy, eV": {"against pure N": {"r²SCAN": 6.6, "PBEsol": 6.84, "RPBE": 5.79, "optB86b-vdW": 6.62}, "Nb-rich (where N vacancies cost nothing)": {"r²SCAN": 4.08, "PBEsol": 4.12, "RPBE": 3.93, "optB86b-vdW": 3.94}, "N-rich (where Nb vacancies cost nothing)": {"r²SCAN": 6.26, "PBEsol": 6.84, "RPBE": 5.76, "optB86b-vdW": 6.62}}, "agreement": "r²SCAN, PBEsol, RPBE and optB86b-vdW put its value against pure N from 5.79 to 6.84 eV, a spread of 16% of r²SCAN's value.", "in r²SCAN": {"guest's nearest atoms' distances, Å": {"Nb": [2.44, 2.44, 2.44, 2.44, 2.51, 2.51], "N": [3.1, 3.1, 3.1, 3.1, 3.1, 3.1, 3.1, 3.1]}, "guest's Bader charge, e": -1.56, "guest's Bader volume, Å³": 19.2, "guest's moment, μB": 0.0, "relaxation volume, Å³": 16.8, "those distances in the perfect crystal, Å": {"Nb": [2.2, 2.2, 2.2, 2.2, 2.23, 2.23]}, "guest's distance from the site, Å": 0.0, "largest move of a host atom, Å": 0.28, "strain energy of the fixed cell, eV": 0.2, "atoms around the guest (x y z from it, Å)": "Nb 0.00 -2.44 0.00; Nb 2.44 0.00 0.00; Nb -2.44 0.00 0.00; Nb 0.00 2.44 0.00; Nb 0.00 0.00 2.51; Nb 0.00 0.00 -2.51; N 0.00 -2.21 2.18; N 0.00 -2.21 -2.18; N 2.21 0.00 2.18; N 2.21 0.00 -2.18; N -2.21 0.00 2.18; N -2.21 0.00 -2.18; N 0.00 2.21 2.18; N 0.00 2.21 -2.18", "each Wyckoff site's energy over the lowest, with the quicker settings, eV": [["2a", 0.0], ["4d", 0.26]]}}, "added, as an interstitial": {"solution energy, eV": {"r²SCAN": 3.89, "PBEsol": 3.94, "RPBE": 3.8, "optB86b-vdW": 3.77}, "agreement": "r²SCAN, PBEsol, RPBE and optB86b-vdW put it from 3.77 to 3.94 eV, a spread of 4% of r²SCAN's value.", "in r²SCAN": {"form": "The guest lies off the sites, 2.08 Å from the nearest.", "guest's nearest atoms' distances, Å": {"Nb": [2.4, 2.4, 2.49, 2.49, 2.49, 2.49], "N": [3.09, 3.09, 3.09, 3.09, 3.1, 3.1, 3.1, 3.1]}, "guest's Bader charge, e": -1.32, "guest's Bader volume, Å³": 18.2, "guest's moment, μB": 0.0, "relaxation volume, Å³": 17.5, "atoms around the guest (x y z from it, Å)": "Nb 0.00 0.01 2.40; Nb -0.01 -0.01 -2.40; Nb 2.49 0.00 0.00; Nb 0.00 2.49 0.00; Nb 0.00 -2.49 0.00; Nb -2.49 0.00 0.00; N 2.21 0.00 2.16; N 0.00 2.21 -2.16; N 2.21 0.00 -2.16; N 0.00 2.22 2.16; N -2.22 0.00 2.16; N 0.00 -2.22 2.16; N 0.00 -2.22 -2.16; N -2.22 0.00 -2.16; N 2.21 2.21 0.00; N -2.21 2.21 0.00; N 2.21 -2.21 0.00; N -2.21 -2.21 0.00", "strain energy of the fixed cell, eV": 0.22}}}, "compared": {"Nb-rich (where N vacancies cost nothing)": {"lowest of these sites": {"r²SCAN": "Nb site", "PBEsol": "Nb site", "RPBE": "Nb site", "optB86b-vdW": "Nb site"}, "each route's highest saddle over the guest on its lowest site, eV": {"as an interstitial": {"r²SCAN": 4.47, "PBEsol": 4.19, "RPBE": 4.39, "optB86b-vdW": 4.18}, "by Nb vacancies": {"r²SCAN": 4.7, "PBEsol": 4.78, "RPBE": 4.17, "optB86b-vdW": 4.75}}, "lowest of these routes": {"r²SCAN": "as an interstitial", "PBEsol": "as an interstitial", "RPBE": "by Nb vacancies", "optB86b-vdW": "as an interstitial"}}, "N-rich (where Nb vacancies cost nothing)": {"lowest of these sites": {"r²SCAN": "Nb site", "PBEsol": "Nb site", "RPBE": "Nb site", "optB86b-vdW": "Nb site"}, "each route's highest saddle over the guest on its lowest site, or in a pair with a vacancy where that lies lower, eV": {"as an interstitial": {"r²SCAN": 6.88, "PBEsol": 6.65, "RPBE": 6.4, "optB86b-vdW": 6.77}, "by Nb vacancies": {"r²SCAN": 3.85, "PBEsol": 3.16, "RPBE": 3.43, "optB86b-vdW": 3.31}}, "such a pair's depth under the lowest site, with its vacancy paid for and with no clusters, eV": {"on Nb sites": {"r²SCAN": 0.78, "PBEsol": 0.42, "RPBE": 0.64, "optB86b-vdW": 0.58}}, "lowest of these routes": {"r²SCAN": "by Nb vacancies", "PBEsol": "by Nb vacancies", "RPBE": "by Nb vacancies", "optB86b-vdW": "by Nb vacancies"}}}, "run_times": ["r²SCAN relaxation of the perfect supercell, in our DFT code (112 atoms): 61 s on 16 vCPUs (AMD EPYC).", "r²SCAN single points at the full cutoff, on the fine mesh with a search for lower electronic states, and on the coarse mesh, in our DFT code, 8 runs (112 to 113 atoms): 45 to 61 s each on one H100.", "single points in PBEsol, RPBE, optB86b-vdW, in our DFT code, 4 runs (112 to 113 atoms): 11 to 29 s each on one H100.", "relaxations of a reference crystal or molecule in each functional, in our DFT code, 8 runs (1 to 7 atoms): 7 to 184 s each on 8 vCPUs (AMD EPYC, AMD EPYC 9755).", "a search for single sites' forms with the learned potential PET-OMat-S 1.0, which only proposes structures, 2 runs (112 atoms): 120 to 146 s each on 4 vCPUs (AMD EPYC).", "r²SCAN relaxations of one site, in our DFT code, 2 runs (112 atoms): 311 to 372 s each on 8 vCPUs (AMD EPYC 9755, Intel Xeon 6975P-C).", "a search for forms and paths with the learned potential PET-OMat-S 1.0, which only proposes structures, 2 runs (113 atoms): 1,396 to 1,739 s each on 8 vCPUs (AMD EPYC, Intel Xeon).", "a stretch of the search for the lowest path, which is many r²SCAN relaxations and elastic bands, in our DFT code, 3 runs (113 atoms): 247 to 345 s each on one H100.", "a search for forms and paths with the learned potential PET-MAD-S 1.6, which only proposes structures (113 atoms): 1,506 s on 8 vCPUs (Intel Xeon)."]}